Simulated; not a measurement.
{"formula": "La5Cu2", "space_group": "C2/c", "property": "electric field gradients and quadrupole couplings", "method": {"name": "r²SCAN", "program": "dft", "known_error": "In our tests on 74 crystals, 83 quadrupole couplings of various elements lay typically 10% from the measured ones, and within 25% four times in five, though small ones can be far off."}, "notes": ["The gradients are for atoms at rest. Vzz is the tensor's principal value of largest size. A coupling is the size of eQVzz/h, for the isotope's tabulated quadrupole moment Q (Stone, IAEA, INDC(NDS)-0833, 2021). A site's number counts its element's sites in the structure's order."], "caution": "Some of these results are doubtful; see the notes after them.", "values": {"sites": {"La1": {"Vzz_1e21_V_per_m2": -6.38, "asymmetry": 0.84, "isotope": "139La", "quadrupole_coupling_size_MHz": 31.8, "highest_NQR_line_MHz": 6.3}, "La2": {"Vzz_1e21_V_per_m2": -6.36, "asymmetry": 0.3, "isotope": "139La", "quadrupole_coupling_size_MHz": 31.7, "highest_NQR_line_MHz": 6.73}, "La3": {"Vzz_1e21_V_per_m2": -10.2, "asymmetry": 0.43, "isotope": "139La", "quadrupole_coupling_size_MHz": 50.8, "highest_NQR_line_MHz": 10.7}, "Cu": {"Vzz_1e21_V_per_m2": 3.3, "asymmetry": 0.49, "Vzz_axis": "at 56° to its shortest bond (to La)", "isotope": "63Cu", "quadrupole_coupling_size_MHz": 17.6, "highest_NQR_line_MHz": 9.12}}}, "structure": {"cell": {"a": 17.628, "b": 6.851, "c": 7.118, "beta": 95.84}, "sites": [["La", "4e", 0, 0.0512, 0.25], ["La", "8f", 0.0918, 0.3918, 0.9594], ["La", "8f", 0.22, 0.063, 0.3071], ["Cu", "8f", 0.11, 0.1971, 0.567]], "relaxed_in": "r²SCAN", "starting_structure": "a calculated one from the Alexandria database"}, "ground_state": {"method": "r²SCAN", "program": "dft", "energy_above_hull_meV_per_atom": 25, "magnetic_order": "none"}, "notes_on_the_results": {"notes": ["By Löwdin's projections, Cu's d orbitals hold 9.65 electrons, and dxy + dx²−y² − (dxz + dyz)/2 − dz² is −0.01, with z along the axis of Vzz. These counts move charge from anions to cations, so they compare only between sites with like neighbours, and to about 0.03 electron. A positive imbalance makes Vzz more positive, but uneven p orbitals, which aren't counted, often outweigh it.", "At La1, La2 and La3, a coarser mesh of k-points may change the gradient by up to a quarter, or by 0.04 × 10²¹ V/m² where it is small.", "Where the asymmetry is near 1, Vzz's sign and axis say little."]}, "run_times": {"this_property": ["r²SCAN single point with electric field gradients, 2 runs (14 atoms): 17 s (216 k-points) and 39 s (480 k-points) on 16 vCPUs (AMD EPYC).", "r²SCAN single point (14 atoms, 216 k-points): 36 s on 16 vCPUs (AMD EPYC).", "Together these used 25 vCPU-minutes."]}}